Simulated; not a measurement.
{"formula": "Rb3K3Bi2", "space_group": "P3m1", "property": "orbital make-up of the electronic states", "method": {"name": "r²SCAN+rVV10, with Löwdin's projections of the states", "program": "our DFT code", "known_error": "In our tests on 61 crystals, our DFT code and VASP agreed within 0.05 eV on a centre and 1 point on a share nine times in ten, but another choice of orbitals often changes a share by 10 to 60% of itself, and typically moves a centre by 0.1 eV, or by 0.3 for an early metal's d and 0.7 for a metal's p."}, "notes": ["Our DFT code projects the states on free atoms' orbitals, made orthogonal by Löwdin's method, and our own script averages over energy, so counts and shares are approximate.", "A shell's centre is the mean energy of the middle 80% of its filled states, over all its element's atoms, and its marks are the means around their 10% and 90% points. Its count includes its share of the bonds, so a formally empty shell has one too.", "Energies are from the valence-band top, and states are counted down to −17 eV. A shell may have gaps between its marks, so its centre is a mean and needn't be a level. Weight in a distant band can pull a mark far out, and the centre too.", "The shares of the highest filled and the lowest empty state are means over any states that are degenerate with them. Those within 0.3 eV can differ, since a flatter band nearby can outweigh that state.", "These states are calculated without spin–orbit coupling, which would split Bi 6p and Rb 4p, and could mix or swap the make-up of the band edges.", "The remaining notes are on the crystal's structure and ground state.", "Without spin–orbit coupling, the gap in r²SCAN+rVV10 of a compound of Pb, Bi or Po can be far wider than the real one, as it is in PbTe and Bi₂Te₃.", "With spin–orbit coupling a gap in r²SCAN+rVV10 is usually too narrow, so it needn't be nearer the real one than the gap without."], "caution": "Some of these results are doubtful; see the notes after them.", "structure": {"cell": {"a": 6.342, "c": 10.921}, "sites": [["Rb", "1a", 0, 0, 0], ["Rb", "1a", 0, 0, 0.4849], ["Rb", "1b", "1/3", "2/3", 0.6586], ["K", "1b", "1/3", "2/3", 0.3241], ["K", "1c", "2/3", "1/3", 0.1628], ["K", "1c", "2/3", "1/3", 0.8252], ["Bi", "1b", "1/3", "2/3", -0.0025], ["Bi", "1c", "2/3", "1/3", 0.4911]], "relaxed_in": "r²SCAN+rVV10", "starting_structure": "a calculated one from the Open Quantum Materials Database"}, "values": {"filled_shells": {"Rb 4p": {"electrons_per_atom": 6.0, "centre_eV": -12.13, "lower_mark_eV": -12.3, "upper_mark_eV": -12.0}, "K 3p": {"electrons_per_atom": 6.0, "centre_eV": -15.12, "lower_mark_eV": -15.2, "upper_mark_eV": -15.0}, "Bi 6s": {"electrons_per_atom": 1.8, "centre_eV": -8.98, "lower_mark_eV": -9.1, "upper_mark_eV": -8.9}, "Bi 6p": {"electrons_per_atom": 4.7, "centre_eV": -0.37, "lower_mark_eV": -0.9, "upper_mark_eV": -0.1}}, "shares_within_0.3_eV_of_the_valence_band_top_percent": {"Bi 6p": 90, "the rest": 10}, "shares_within_0.3_eV_of_the_conduction_band_bottom_percent": {"Bi 6p": 16, "Bi 6s": 14, "the rest": 70}, "shares_of_the_highest_filled_state_percent": {"Bi 6p": 93, "the rest": 7}, "shares_of_the_lowest_empty_state_percent": {"Bi 6s": 17, "the rest": 83}}, "ground_state": {"method": "r²SCAN+rVV10", "program": "our DFT code", "energy_above_hull_meV_per_atom": 35, "magnetic_order": "none"}, "notes_on_the_results": {"notes": ["The highest energy at which Rb 4p holds most of the states is −11.95 eV, and the next band begins 2.80 eV above that. The highest energy at which K 3p holds most of the states is −14.95 eV, and the next band begins 2.55 eV above that.", "At the conduction-band bottom the band is so light that few k-points lie near it, so the shares within 0.3 eV of it may be off by 10 points.", "The rest of the states lies in shells that aren't named, such as most elements' outer s, or in no orbital, as between the atoms. At the conduction-band bottom it is so large that the named shells are a poor description. Most metals' empty p shells aren't projected on, so their neighbours' counts and shares take in part of that weight.", "The remaining notes are on the crystal's structure and ground state.", "Spin–orbit coupling takes the ground state's density of states at the Fermi level from 0.00 to 1.03 per eV per atom."]}, "run_times": {"this_property": ["Our DFT code, r²SCAN+rVV10 single point with density of states (8 atoms, 108 k-points, 500-point k-mesh for the density of states): 34 s on 16 vCPUs (Intel Xeon)."]}}